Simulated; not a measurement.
{"formula": "Ag2HgGeS4", "space_group": "Pc", "property": "point defect", "of": {"defect": "N on S's site", "site": ["S", "2a", 0.6081, 0.1179, 0.9922]}, "method": {"name": "HSE06 supercell at one k-point, with the atoms held where r²SCAN left them after a search in PBEsol, and corrected for its size", "program": "VASP 6.6.1, with our DFT code for the band gap and the permittivities, and pydefect 0.10.1 for the correction", "known_error": "Only two deep acceptors' levels were checked, which were 0.06 and 0.13 eV deeper than measured."}, "notes": ["Only the nearest neighbours are listed, so longer bonds may be left out.", "The remaining notes are on the crystal's structure and ground state.", "r²SCAN puts Cu's and Ag's filled d levels too high, so such a compound's gap is typically 0.6 to 1.1 eV too narrow, and can close."], "caution": "Some of these results are doubtful; see the notes after them.", "values": {"host_band_gap_eV": 1.54, "stable_charges": null, "transition_levels": [{"charges": "+2/+1", "above_valence_band_eV": null, "below_conduction_band_eV": null}, {"charges": "+1/-1", "above_valence_band_eV": null, "below_conduction_band_eV": null}]}, "structure": {"cell": {"a": 6.661, "b": 6.928, "c": 10.405, "beta": 129.46}, "sites": [["Ag", "2a", 0, 0.1512, 0], ["Ag", "2a", 0.2283, 0.317, 0.7537], ["Hg", "2a", 0.7211, 0.3116, 0.2383], ["Ge", "2a", 0.491, 0.1822, 0.4975], ["S", "2a", 0.1596, 0.1835, 0.5001], ["S", "2a", 0.3676, 0.3322, 0.267], ["S", "2a", 0.6081, 0.1179, 0.9922], ["S", "2a", 0.8278, 0.3295, 0.7285]], "relaxed_in": "r²SCAN", "starting_structure": "a calculated one from the Materials Project"}, "ground_state": {"method": "r²SCAN", "program": "our DFT code", "energy_above_hull_meV_per_atom": 0, "magnetic_order": "none"}, "notes_on_the_results": {"notes": ["Charges from +3 to −1 were calculated, in a supercell of 48 atoms whose images lie 9.6 Å apart. There, at one mean-value k-point, away from Γ, VASP relaxed 16 defect structures with PBEsol, and then, with r²SCAN, the best at each charge that the defect held. A relaxation stops, often at its first step in the second functional, once it is predicted to gain under 4 meV more in the first or 8 meV in the second, and that gain is counted. One that runs out of steps may have up to 50 meV left. The size correction (after Kumagai and Oba) uses a static permittivity of 12.0 to 13.4 by axis. Of three sites it is on the one that is lowest at a charge of −1, by 0.05 and 0.08 eV in PBEsol. Its other charges were started only there, and on another site its levels may differ. Of the four sites that S has, only three were calculated.", "VASP then ran HSE06 on four of the defect's structures and on the perfect cell, with the atoms held. Those are the states that were stable in r²SCAN or might become so, and the hybrid hasn't tested any other charge. The valence-band top is the perfect cell's highest level, moved by r²SCAN's step from its k-point to the true top, and the gap of 1.5 eV is HSE06's by our DFT code. These values leave out spin–orbit coupling, which narrows the ground state's gap by 0.02 eV.", "As the Fermi level rises through the gap, the defect's charge seems to go from +2 to +1, then −1. (+2/+1) isn't settled, and came out 0.23 eV above the valence-band top and 1.30 eV below the conduction-band bottom. (+1/−1) isn't settled: at a charge of 0, the search for a trapped hole found only one that has at most a quarter of its orbital on any one atom, and whose depth this method can't give. Such a carrier can still be a small polaron that one atom shares with its neighbours. By r²SCAN or r²SCAN+rVV10, with the self-interaction taken out, most that we examined had over two thirds of their orbital on seven atoms. Whatever that state's energy, the charges +1 and −1 cross 0.33 eV above the valence-band top and 1.20 eV below the conduction-band bottom, so the acceptor level is at least that deep. The charge of +1 may not be stable at all, since the state at a charge of 0 may lie lower.", "Counting from the valence-band top, the study from r²SCAN's energies, in the same gap, has (+2/−1) unsettled at 0.24 eV.", "At a charge of −1, it has 1 Ge at 1.81 Å, 1 Hg at 2.17 Å and 2 Ag at 2.23 to 2.26 Å, where S had 1 Ge at 2.23 Å, 1 Hg at 2.54 Å and 2 Ag at 2.56 Å. At a charge of +1, it has 1 S at 1.80 Å, 1 Ge at 1.86 Å and 2 Ag at 2.25 to 2.34 Å, where S had 1 Ge at 2.23 Å, 1 Hg at 2.54 Å and 2 Ag at 2.56 Å (of which 1 Hg is now 4.33 Å away), and lies 1.0 Å off the site, and one S atom has moved 0.9 Å towards the defect's site. At a charge of +2, with one unpaired electron and 73% of the atoms' spin on one N and one S, it has 1 S at 1.73 Å, 1 Ge at 1.91 Å and 2 Ag at 2.24 to 2.38 Å, where S had 1 Ge at 2.23 Å, 1 Hg at 2.54 Å and 2 Ag at 2.56 Å (of which 1 Hg is now 4.32 Å away), and lies 1.0 Å off the site, and one S atom has moved 1.0 Å towards the defect's site.", "At a charge of +2, HSE06 leaves a force of 0.7 eV/Å, net of any in the perfect cell, on an atom, so that state might gain up to some tenths of an eV by relaxing.", "That near the valence-band top, and at so high a charge, (+2/+1) may not lie in the gap at all, given the error of the correction for the cell's size."]}, "run_times": {"this_property": ["Our DFT code, HSE06 single point with band energies (16 atoms, 54 k-points, bands at 1 k-point): 2.2 min on 32 vCPUs (AMD EPYC).", "Our DFT code, r²SCAN single point with band energies (16 atoms, 54 k-points, bands at 4 k-points): 20 s on 4 vCPUs (AMD EPYC 9R45).", "Our DFT code, r²SCAN DFPT Γ-point phonons, permittivity and Born charges with their ground state (16 atoms, 72 k-points, 294-point k-mesh for the density and further k-points of its own for the field's response): 9.4 min on 16 vCPUs (Intel Xeon).", "pydefect, finite-size charge corrections, 25 runs: 2 to 3 s each on 4 vCPUs (AMD EPYC), summing to 54 s.", "Its runs, timed or not, include those on the perfect crystal, and the semilocal search for the defect's structures."]}}